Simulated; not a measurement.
{"formula": "GdIn3", "space_group": "Pm-3m", "property": "relaxed structure and ground state", "method": {"name": "HSEsol", "program": "dft", "in_general": "The crystal is relaxed with density functional theory in a plane-wave PAW code, using HSEsol, a hybrid of PBEsol with a quarter of exact exchange at short range, with spin. DFT starts from a learned potential's guess (PET-MAD or PET-OMat) where that lies near the starting structure, and from the starting structure too where the guess goes far. A few collinear magnetic orders are tried wherever a moment survives, and the relaxation keeps the starting symmetry unless such an order lowers it. All this is at 0 K, for perfectly ordered crystals, without zero-point energy, spin–orbit coupling, a Hubbard U or long-range dispersion forces. Here r²SCAN relaxes each crystal first and searches its magnetic orders. HSEsol then relaxes it again on a coarser k-mesh, and its energy is corrected to the usual mesh by the change that r²SCAN shows between the two. In HSE06, where we tested it, that leaves an error of about 2 meV per atom in an insulator, and up to 20 in a metal. Where both functionals give a crystal no moments and a gap of over 0.15 eV, and r²SCAN shows that the coarser mesh displaces its structure, that is corrected in the same way.", "caveats": ["HSEsol keeps HSE06's screening length, which HSE06's authors chose partly by its agreement with 13 solids' measured band gaps."]}, "notes": ["HSEsol began from r²SCAN's result, and ran on a coarser k-mesh. Its energy is corrected to the usual mesh by the change that r²SCAN shows between the two, which in a metal leaves it uncertain by 5 to 20 meV per atom."], "values": {"volume_Å3_per_atom": 24.14, "density_g_per_cm3": 8.63, "formation_energy_eV_per_atom": -0.544, "band_gap_eV": 0.0, "magnetic_order": "antiferromagnetic", "net_spin_moment_μB_per_formula_unit": 0.0, "largest_atomic_spin_moment_μB": 7.18}, "structure": {"cell": {"a": 4.588}, "sites": [["Gd", "1a", 0, 0, 0], ["In", "3c", 0, 0.5, 0.5]], "relaxed_in": "HSEsol", "starting_structure": "a calculated one from the Materials Project", "before_relaxation": {"space_group": "Pm-3m", "cell": {"a": 4.639}, "sites": [["Gd", "1a", 0, 0, 0], ["In", "3c", 0, 0.5, 0.5]]}}, "notes_on_the_results": {"notes": ["Relaxed GdIn₃: space group Pm-3m, 4 atoms in the primitive cell, 24.14 Å³ per atom, 8.63 g/cm³", "Neighbours: Gd has 12 In at 3.24 Å [cuboctahedron]. In has 4 Gd at 3.24 Å and 8 In at 3.24 Å [cuboctahedron].", "Formation energy: −0.544 eV per atom, from ferromagnetic hcp Gd (space group P6_3/mmc) and tetragonal In (space group I4/mmm).", "Magnetism: undecided, since HSEsol can't rank its best parallel and opposed orders. The results here are for the one that is antiferromagnetic, with no net moment. Spins are opposed in 2/3 of the Gd–Gd pairs at 4.59 Å and in 2/3 at 6.49 Å. The spins form alternating (110) layers, 3.2 Å apart. The moments within atomic spheres, whose radii are about 0.4 of each atom's shortest bond and so grow with it, are Gd ±7.18 μB. r²SCAN searched the magnetic orders from four collinear starts, and its best with opposed spins was then relaxed in HSEsol, as were parallel spins. In HSEsol it lies 22 meV per Gd below them, give or take 80 on these k-meshes, which is too little to rank them. The order that can't be ranked against this one has a net moment. In r²SCAN itself, the best order with opposed spins lies 41 meV per Gd below parallel spins.", "r²SCAN had relaxed the crystal to 24.84 Å³ per atom.", "Band gap (HSEsol): none, so it is a metal."]}, "run_times": {"this_calculation": ["r²SCAN single point, 11 runs (spin-polarised): from 5 s (4 atoms, 5×5×5 k-mesh) to 21 s (8 atoms, 432 k-points) on 4 vCPUs (AMD EPYC), summing to 1.7 min.", "r²SCAN relaxation (4 atoms, 500 k-points, spin-polarised, 4 steps): 10 s on 4 vCPUs (AMD EPYC).", "r²SCAN relaxation (4 atoms, 2,000 k-points, spin-polarised, 4 steps): 7 s on 16 vCPUs (AMD EPYC).", "HSEsol single point, 4 runs (spin-polarised): from 47 s (4 atoms, 256 k-points) to 4.7 min (8 atoms, 128 k-points) on 16 vCPUs, summing to 9.2 min.", "PBEsol+U single point, 4 runs (spin-polarised): from 3 s (4 atoms, 32 k-points) to 4 s (8 atoms, 16 k-points) on 4 vCPUs (AMD EPYC), summing to 14 s.", "PBEsol+U search for the lowest filling of the orbitals, 2 runs (spin-polarised, light settings): 2 s (4 atoms, 32 k-points) and 4 s (8 atoms, 16 k-points) on 4 vCPUs (AMD EPYC).", "HSEsol relaxation, 2 runs (spin-polarised, 4 steps): 4.7 min (4 atoms, 256 k-points) and 14 min (8 atoms, 128 k-points) on 16 vCPUs (Intel Xeon).", "Together these used 7.7 vCPU-hours."]}}